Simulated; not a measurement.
{"formula": "LaPd2As2", "space_group": "I4/mmm", "property": "relaxed structure and ground state", "method": {"name": "PBE+D3", "program": "dft", "in_general": "The crystal is relaxed with density functional theory in a plane-wave PAW code, using PBE+D3, with spin. That is PBE, a GGA functional, with the D3(BJ) correction for dispersion forces. DFT starts from a learned potential's guess (PET-MAD or PET-OMat) where that lies near the starting structure, and from the starting structure too where the guess goes far. A few collinear magnetic orders are tried wherever a moment survives, and the relaxation keeps the starting symmetry unless such an order lowers it. All this is at 0 K, for perfectly ordered crystals, without zero-point energy, spin–orbit coupling or a Hubbard U."}, "structure": {"cell": {"a": 4.276, "c": 10.436}, "sites": [["La", "2a", 0, 0, 0], ["Pd", "4d", 0, 0.5, 0.25], ["As", "4e", 0, 0, 0.3805]], "relaxed_in": "PBE+D3", "starting_structure": "a calculated one from the Materials Project", "before_relaxation": {"space_group": "I4/mmm", "cell": {"a": 4.33, "c": 10.443}, "sites": [["La", "2a", 0, 0, 0], ["Pd", "4d", 0, 0.5, 0.25], ["As", "4e", 0, 0, 0.3796]]}}, "values": {"volume_Å3_per_atom": 19.08, "density_g_per_cm3": 8.73, "formation_energy_eV_per_atom": -0.931, "band_gap_eV": 0.0, "magnetic_order": "none"}, "notes_on_the_results": {"notes": ["Relaxed LaPd₂As₂: space group I4/mmm, 5 atoms in the primitive cell, 19.08 Å³ per atom, 8.73 g/cm³", "Neighbours: La has 8 As at 3.27 Å and 8 Pd at 3.37 Å [2 more As at 3.97 Å]. Pd has 4 As at 2.54 Å, 4 Pd at 3.02 Å and 4 La at 3.37 Å [PdAs₄ tetrahedron, angles 107 to 115°]. As has 1 As at 2.49 Å, 4 Pd at 2.54 Å and 4 La at 3.27 Å.", "Formation energy: −0.931 eV per atom, from double hcp La (space group P6_3/mmc), fcc Pd (space group Fm-3m) and grey As (space group R-3m).", "Magnetism: no moments. No lower state came from starting with parallel spins.", "Band gap (PBE+D3): none, so it is a metal. The density of states at the Fermi level, averaged over about 0.1 eV, is 0.31 per eV per atom."]}, "run_times": {"this_calculation": ["PBE+D3 single point, 5 runs (5 atoms): from 5 s (128 k-points, spin-polarised) to 12 s (972 k-points) on 4 vCPUs (Intel Xeon), summing to 41 s.", "PBE+D3 relaxation, 2 runs (5 atoms, 5 steps): 10 s (400 k-points) and 17 s (972 k-points) on 4 vCPUs (Intel Xeon).", "PBE+D3 single point with band energies (5 atoms, 512 k-points, bands at 199 k-points): 10 s on 4 vCPUs (Intel Xeon).", "s-dftd3, D3 dispersion energies at several volumes (5 atoms): 1 s on 4 vCPUs (AMD EPYC).", "Together these used 5.3 vCPU-minutes."]}}